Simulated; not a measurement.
{"formula": "BaAl4Se7", "space_group": "Pc", "property": "relaxed structure and ground state", "method": {"name": "RPBE", "program": "dft", "in_general": "The crystal is relaxed with density functional theory in a plane-wave PAW code, using RPBE, a GGA functional, with spin. DFT starts from a learned potential's guess (PET-MAD or PET-OMat) where that lies near the starting structure, and from the starting structure too where the guess goes far. A few collinear magnetic orders are tried wherever a moment survives, and the relaxation keeps the starting symmetry unless such an order lowers it. All this is at 0 K, for perfectly ordered crystals, without zero-point energy, spin–orbit coupling, a Hubbard U or long-range dispersion forces."}, "values": {"volume_Å3_per_atom": 29.1, "density_g_per_cm3": 3.8, "formation_energy_eV_per_atom": -1.066, "band_gap_eV": 2.4, "least_direct_gap_eV": 2.4, "magnetic_order": "none"}, "structure": {"cell": {"a": 7.84, "b": 6.773, "c": 15.3, "beta": 120.73}, "sites": [["Ba", "2a", 0, 0.1252, 0], ["Al", "2a", 0.075, 0.3738, 0.3208], ["Al", "2a", 0.335, 0.1091, 0.8292], ["Al", "2a", 0.5485, 0.3648, 0.3019], ["Al", "2a", 0.5636, 0.4572, 0.0399], ["Se", "2a", 0.018, 0.0265, 0.287], ["Se", "2a", 0.235, 0.4442, 0.4984], ["Se", "2a", 0.2404, 0.4448, 0.7443], ["Se", "2a", 0.4535, 0.0424, 0.2276], ["Se", "2a", 0.5756, 0.1127, 0.0076], ["Se", "2a", 0.7374, 0.4749, 0.73], ["Se", "2a", 0.7663, 0.3816, 0.4824]], "relaxed_in": "RPBE", "starting_structure": "a measured one from the Crystallography Open Database", "before_relaxation": {"space_group": "Pc", "cell": {"a": 7.556, "b": 6.452, "c": 14.574, "beta": 121.23}, "sites": [["Ba", "2a", 0, 0.1407, 0], ["Al", "2a", 0.0733, 0.3463, 0.3164], ["Al", "2a", 0.3305, 0.1349, 0.8208], ["Al", "2a", 0.5577, 0.3379, 0.304], ["Al", "2a", 0.5623, 0.4901, 0.0431], ["Se", "2a", 0.0007, 0.0005, 0.2641], ["Se", "2a", 0.236, 0.3924, 0.5004], ["Se", "2a", 0.2373, 0.4784, 0.7371], ["Se", "2a", 0.472, 0.0114, 0.2268], ["Se", "2a", 0.5533, 0.1367, 0.0043], ["Se", "2a", 0.7458, 0.474, 0.7389], ["Se", "2a", 0.775, 0.353, 0.4914]]}}, "measured": ["Measured at 93 K: a = 7.556 Å, b = 6.452 Å, c = 14.574 Å and β = 121.23° (Mei et al., Dalton Transactions, 2011; COD 7015593). The relaxed volume is 14.9% larger. In the measured cell, the relaxed fractional coordinates put the farthest atom 0.34 Å from its measured place."], "notes_on_the_results": {"notes": ["Relaxed BaAl₄Se₇: space group Pc, 24 atoms in the primitive cell, 29.10 Å³ per atom, 3.80 g/cm³", "Neighbours: Ba has 6 Se at 3.39 to 3.83 Å [5 more Se at 4.27 to 4.37 Å]. Al1, Al2, Al3 and Al4 have 4 Se at 2.39 to 2.54 Å [AlSe₄ tetrahedron, angles 97 to 126°]. Se1, Se2, Se4 and Se5 have 2 Al at 2.39 to 2.41 Å (99 to 105° apart) and 1 Ba at 3.39 to 3.53 Å. Se3 and Se6 have 3 Al at 2.47 to 2.54 Å. Se7 has 2 Al at 2.40 and 2.43 Å (103° apart) and 2 Ba at 3.75 and 3.83 Å. The shortest Al–Al distance is 3.64 Å.", "Formation energy: −1.066 eV per atom, from bcc Ba (space group Im-3m), fcc Al (space group Fm-3m) and trigonal Se (space group P3_121).", "Magnetism: no moments survive from a start with parallel spins.", "Band gap (RPBE): 2.40 eV, direct, at Γ."]}, "run_times": {"this_calculation": ["The learned potential PET-MAD, first guess at the structure, which DFT may not use (24 atoms): 9 s on 4 vCPUs (AMD EPYC).", "RPBE single point (24 atoms, 18 k-points, spin-polarised): 29 s on 4 vCPUs (AMD EPYC).", "RPBE single point (24 atoms, 60 k-points): 18 s on 16 vCPUs (AMD EPYC).", "RPBE relaxation (24 atoms, 18 k-points, 9 steps): 15 s on 16 vCPUs (AMD EPYC).", "RPBE single point with band energies, 2 runs (24 atoms, 18 k-points): 17 s (bands at 42 k-points) and 21 s (bands at 21 k-points) on 16 vCPUs (AMD EPYC).", "Together these used 21 vCPU-minutes."]}}